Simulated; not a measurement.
{"formula": "Mg3Fe2O5", "space_group": "P-1", "property": "orbital make-up of the electronic states", "method": {"name": "r²SCAN+U (U = 2.5 eV on Fe), with Löwdin's projections of the states", "program": "our DFT code", "known_error": "In our tests on eleven compounds of Cr to Ni, VASP's U, which acts on other orbitals than our DFT code's, gave the d states 1 to 9 points more of the valence edge, in one made the lowest empty state another band's, and moved the d states' centre up by up to 0.4 eV and the anion's p down by up to 0.6 in the five where those were compared, while another choice of orbitals often changes a share by 10 to 60% of itself."}, "notes": ["Our DFT code projects the states on free atoms' orbitals, made orthogonal by Löwdin's method, and our own script averages over energy, so counts and shares are approximate.", "A shell's centre is the mean energy of the middle 80% of its filled states, over all its element's atoms, and its marks are the means around their 10% and 90% points. Its count includes its share of the bonds, so a formally empty shell has one too.", "What a shell has below the lowest energy that is counted, as in the 2s bands of N, O and F, is left out, so its count can be short.", "Energies are from the valence-band top, and states are counted down to −12 eV. A shell may have gaps between its marks, so its centre is a mean and needn't be a level. Weight in a distant band can pull a mark far out, and the centre too.", "The U lowers the filled states of the shell that it acts on and raises the empty ones, so these figures depend on its size.", "The shares of the highest filled and the lowest empty state are means over any states that are degenerate with them. Those within 0.3 eV can differ, since a flatter band nearby can outweigh that state.", "The rest of the states lies in shells that aren't named, such as most elements' outer s, or in no orbital, as between the atoms. At the lowest empty state it is so large that the named shells are a poor description. Most metals' empty p shells aren't projected on, so their neighbours' counts and shares take in part of that weight.", "The remaining notes are on the crystal's structure and ground state.", "The crystal's structure is within 0.1 Å of space group C2/m.", "In our tests on oxides, the gap in r²SCAN with a U missed measured ones by 0.5 eV on average, and was about as often too wide as too narrow.", "r²SCAN+U can choose the wrong magnetic order, or give one to a crystal that really has none.", "With a U, an order of the d orbitals can distort a crystal far more than it really does."], "caution": "The crystal's structure or ground state is in some doubt; see the notes after the results.", "structure": {"cell": {"a": 4.206, "b": 5.21, "c": 5.233, "alpha": 81.6, "beta": 66.64, "gamma": 66.86}, "sites": [["Mg", "1a", 0, 0, 0], ["Mg", "2i", 0.3992, 0.8032, 0.3953], ["Fe", "2i", 0.1959, 0.4025, 0.2044], ["O", "1d", 0.5, 0, 0], ["O", "2i", 0.1038, 0.186, 0.6112], ["O", "2i", 0.3055, 0.6031, 0.7871]], "relaxed_in": "r²SCAN+U (U = 2.5 eV on Fe)", "starting_structure": "a calculated one from the Materials Project"}, "values": {"filled_shells": {"Fe 3d": {"electrons_per_atom": 6.2, "centre_eV": -3.64, "lower_mark_eV": -6.3, "upper_mark_eV": -0.6}, "O 2p": {"electrons_per_atom": 5.4, "centre_eV": -4.22, "lower_mark_eV": -6.4, "upper_mark_eV": -2.1}}, "shares_within_0.3_eV_of_the_valence_band_top_percent": {"Fe 3d": 87, "O 2p": 11, "the rest": 1}, "shares_within_0.3_eV_of_the_conduction_band_bottom_percent": {"Fe 3d": 88, "O 2p": 5, "the rest": 7}, "shares_of_the_highest_filled_state_percent": {"Fe 3d": 86, "O 2p": 13, "the rest": 1}, "shares_of_the_lowest_empty_state_percent": {"Fe 3d": 4, "O 2p": 1, "the rest": 95}}, "ground_state": {"method": "r²SCAN+U", "program": "our DFT code", "energy_above_hull_meV_per_atom": 16, "magnetic_order": "antiferromagnetic"}, "notes_on_the_results": {"notes": ["The remaining notes are on the crystal's structure and ground state.", "The crystal's relaxation began in space group C2/m with 10 atoms in the primitive cell, and didn't keep that symmetry.", "Learned potentials relaxed some other structures of this formula and put them higher, and DFT didn't calculate them, so one may still be lower.", "The lowest calculated mixture of competing phases rests on the fitted energy of Fe, with which that metal's compounds are usually off by 0.1 eV for each of its atoms, and seldom by over 0.3. Alloys and other metal-rich compounds of Fe are left out in r²SCAN+U, and one of them might lower the mixture.", "The electrons with a U may settle in several states, and this is the lowest that a search found in this cell."]}, "run_times": {"this_property": ["Our DFT code, r²SCAN+U single point with density of states (20 atoms, 100 k-points, 1,056-point k-mesh for the density of states, spin-polarised): 76 s on 16 vCPUs (AMD EPYC)."]}}